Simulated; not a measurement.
{"formula": "TaPd5Pt6", "space_group": "Immm", "property": "optical response and colour of a metal", "method": {"name": "r²SCAN", "program": "dft", "known_error": "In our tests on 21 metals, its reflectance near 633 nm missed the measured one by 4 percentage points in the median, but by 19 to 28 in copper, TiN and AuAl₂, and in an earlier test by 38 in VN."}, "notes": ["The spectrum is that of independent particles, without local fields or spin–orbit coupling. The free electrons' damping isn't calculated, but taken as 0.1 eV. The transitions between bands are smeared by 0.1 eV, and their lifetimes, which would smooth peaks and dips, are left out.", "A reflectance is a flat surface's at normal incidence, and the colour is that of its mirror reflection in daylight. They and ε are means over polarisations. The film is free-standing and has that mean ε, and the sunlight is AM1.5G. The sphere is far smaller than the wavelength, and a value for a range is a mean over photon energy.", "The lowest plasmon is taken as the first energy at which ε₁ rises through zero with an ε₂ under 2, or under 5 if that zero is sharp."], "values": {"unscreened_plasma_energy_of_free_electrons_eV": 4.16, "least_unscreened_plasma_energy_over_polarisations_eV": 4.02, "polarisation_of_plasmon_and_onset": "none, as they are those of the mean ε", "lowest_plasmon_eV": null, "interband_onset_eV": null, "reflectance_percent": {"450 nm": 64, "550 nm": 66, "633 nm": 69, "650 nm": 69}, "permittivity_at_633_nm": {"ε1": -14, "ε2": 27}, "interband_ε2": {"0.5 eV": 142, "0.75 eV": 90, "1 eV": 60, "1.25 eV": 44, "1.5 eV": 34, "2 eV": 26, "3 eV": 15, "5 eV": 5.8}, "plasmonic_quality_−ε1/ε2_at_633_nm": 0.51, "colour_CIELAB": {"L*": 85, "a*": 1, "b*": 2, "C*": 2}, "sunlight_absorbed_by_an_opaque_piece_percent": 29, "daylight_through_a_10_nm_film_percent": 16, "width_of_hyperbolic_range_eV": 0.0, "absorption_of_a_small_sphere_in_water_um2_per_um3": {"400 to 700 nm": 12, "700 to 1350 nm": 3.1}, "mean_interband_ε2_from_800_to_2500_nm": 69}, "structure": {"cell": {"a": 3.914, "b": 7.93, "c": 11.762}, "sites": [["Ta", "2a", 0, 0, 0], ["Pd", "2d", 0.5, 0, 0.5], ["Pd", "4i", 0, 0, 0.3363], ["Pd", "4j", 0.5, 0, 0.1658], ["Pt", "4h", 0, 0.2581, 0.5], ["Pt", "8l", 0, 0.2458, 0.1655]], "relaxed_in": "r²SCAN", "starting_structure": "a calculated one from the Alexandria database"}, "ground_state": {"method": "r²SCAN", "program": "dft", "energy_above_hull_meV_per_atom": 0, "magnetic_order": "none"}, "notes_on_the_results": {"notes": ["The free electrons' plasma energy is 4.16 eV (4.4 along a, 4.1 along b and 4.0 along c). The mean ε₁ first rises through zero at 8.29 eV, but with an ε₂ of 3.0 that is too damped to count as a plasmon. With such a loss a zero counts only if its width is under a fifth of its energy, and this one's width is 5.89 eV. The mean ε has no plasmon up to 24 eV.", "The mean ε₂ of the transitions between bands is already over 1 at 0.3 eV, the lowest energy that is looked at, so no onset is given.", "At 633 nm, depending on the polarisation, it reflects 70% along a, 67% along b and 70% along c, a contrast of 3 points.", "The absorption of a small sphere of it in water has no strong, clear peak between 0.5 and 5 eV, but rises to 91 μm² per μm³ by 5 eV. The sphere's plasmon needs ε₁ near −3.5 and a small ε₂."]}, "run_times": {"this_property": ["r²SCAN single point with independent-particle optics (12 atoms, 324 k-points, 162-point k-mesh for the optics, 223 bands, k·p interpolation between the k-points): 4.2 min on 4 vCPUs (AMD EPYC)."]}}